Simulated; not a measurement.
{"formula": "CuNi2Te3", "space_group": "P2_1/m", "property": "orbital make-up of the electronic states", "method": {"name": "r²SCAN+rVV10, with Löwdin's projections of the states", "program": "our DFT code", "known_error": "In our tests on 61 crystals, our DFT code and VASP agreed within 0.05 eV on a centre and 1 point on a share nine times in ten, but another choice of orbitals often changes a share by 10 to 60% of itself, and typically moves a centre by 0.1 eV, or by 0.3 for an early metal's d and 0.7 for a metal's p."}, "notes": ["Our DFT code projects the states on free atoms' orbitals, made orthogonal by Löwdin's method, and our own script averages over energy, so counts and shares are approximate.", "A shell's centre is the mean energy of the middle 80% of its filled states, over all its element's atoms, and its marks are the means around their 10% and 90% points. Its count includes its share of the bonds, so a formally empty shell has one too.", "Energies are from the Fermi level, and states are counted down to −12 eV, or −17 for Te 5s and Te 5p. A shell may have gaps between its marks, so its centre is a mean and needn't be a level. Weight in a distant band can pull a mark far out, and the centre too.", "Densities of states are of both spins, and are converged to about 5%, except beside narrow peaks and in dips. Those at the Fermi level are averaged over about 0.1 eV, so beside a steep edge they take in its tail.", "The rest of the states lies in shells that aren't named, such as most elements' outer s, or in no orbital, as between the atoms. Most metals' empty p shells aren't projected on, so their neighbours' counts and shares take in part of that weight.", "These states are calculated without spin–orbit coupling, which would split Te 5p."], "structure": {"cell": {"a": 7.494, "b": 3.603, "c": 9.835, "beta": 107.2}, "sites": [["Cu", "2e", 0.1037, 0.25, 0.0872], ["Ni", "2e", 0.5433, 0.25, 0.4278], ["Ni", "2e", 0.7145, 0.25, 0.7036], ["Te", "2e", 0.0743, 0.25, 0.818], ["Te", "2e", 0.2269, 0.25, 0.4782], ["Te", "2e", 0.4556, 0.25, 0.1716]], "relaxed_in": "r²SCAN+rVV10", "starting_structure": "a calculated one from the Open Quantum Materials Database"}, "values": {"filled_shells": {"Cu 3d": {"electrons_per_atom": 9.7, "centre_eV": -3.14, "lower_mark_eV": -4.3, "upper_mark_eV": -1.7}, "Ni 3d": {"electrons_per_atom": 8.9, "centre_eV": -2.1, "lower_mark_eV": -3.9, "upper_mark_eV": -0.8}, "Te 5s": {"electrons_per_atom": 1.9, "centre_eV": -11.75, "lower_mark_eV": -13.0, "upper_mark_eV": -6.8}, "Te 5p": {"electrons_per_atom": 4.3, "centre_eV": -3.57, "lower_mark_eV": -5.9, "upper_mark_eV": -0.8}}, "states_at_the_fermi_level_per_eV_per_atom": 0.53, "mean_states_per_eV_per_atom_in_ranges_from_the_fermi_level": {"−1.5 to 0 eV": 0.97, "−0.3 to 0 eV": 0.54, "0 to 0.3 eV": 0.62, "0 to 1.5 eV": 0.51}, "shares_at_the_fermi_level_percent": {"Te 5p": 48, "Ni 3d": 41, "Cu 3d": 5, "Te 5s": 1, "the rest": 5}, "states_at_the_fermi_level_per_eV_per_atom_of_its_element": {"Cu 3d": 0.16, "Ni 3d": 0.64, "Te 5s": 0.015, "Te 5p": 0.51}}, "ground_state": {"method": "r²SCAN+rVV10", "program": "our DFT code", "energy_above_hull_meV_per_atom": 75, "magnetic_order": "none"}, "notes_on_the_results": {"notes": ["Within 1.5 eV of the Fermi level the density of states, per eV and atom and averaged over about 0.1 eV, is highest (1.48) at −1.20 eV. Within 1.5 eV of the Fermi level it is lowest (0.20) at the upper end of that range."]}, "run_times": {"this_property": ["Our DFT code, r²SCAN+rVV10 single point with density of states (12 atoms, 200 k-points, 1,134-point k-mesh for the density of states): 37 s on 16 vCPUs (AMD EPYC)."]}}